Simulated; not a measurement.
{"molecule": "IrF(NH2)", "what": "How amidofluoroiridium ionises, takes up an electron and breaks into ions, in the gas", "formula": "H2FIrN", "ligands": {"NH2": "amido"}, "about": "Each species is calculated as one molecule in vacuum, in its lowest form found. Molecules are chosen to fill series, and some have never been made.", "series": ["The ions of MF(NH2), in the gas", "The ions of Ir(NH2)X, in the gas", "The ions of IrFX, in the gas", "The ions of IrFₙ(NH2), in the gas", "The ions of IrF₂₋ₙ(NH2)ₙ, in the gas", "Ions by the loss of F from MF(NH2), in the gas", "Ions by the loss of X from Ir(NH2)X, in the gas", "Ions by the loss of F from IrFX, in the gas", "Ions by the loss of F from IrFₙ(NH2), in the gas", "Ions by the loss of NH2 from MF(NH2), in the gas", "Ions by the loss of NH2 from Ir(NH2)X, in the gas", "Ions by the loss of X from IrFX, in the gas", "Ions by the loss of NH2 from IrFₙ(NH2), in the gas"], "method": {"program": "PySCF 2.15.1, with density fitting. Our own code converges most of its orbitals, by direct minimisation, moves the atoms, and does some of its sums in a faster order.", "structures": "Relaxed in ωB97X-D3(BJ) and def2-TZVP (def2-SVP on C and H past 12 atoms), with core potentials beyond Kr, and with diffuse s and p functions for an anion. Differences of its forces gave the harmonic vibrations. Hirshfeld's charges and spins rest on spherical, spin-restricted Hartree–Fock atoms in their ground configurations, with fractional fillings.", "search": "A neutral's shapes, conformers and spins were searched with the learned potential OrbMol-v2, and then with DFT. Each ion was relaxed in its likely spins, first in def2-SVP, from the neutral's structure, from forms that the potential proposed and, with up to 8 atoms, from stretched and bent ones. It's the lowest form that any start reached, even if its bonds changed. Other isomers weren't searched for, and may lie lower.", "energies": "Differences of single points on those structures, with all electrons and scalar relativity (X2C), in x2c-TZVPPall with diffuse s, p and d functions (on H, x2c-TZVPall with a diffuse s). Each electronic state is the lowest found in ωB97X-D3(BJ), and the other methods start from it. Open shells are unrestricted, and so is a singlet where that was found to lower it. The main method is ωB97M-V, whose VV10 term is added after convergence, and B2GP-PLYP is a double hybrid. Each species has the spin that is lowest in ωB97M-V, unless all three other functionals put another lower. PBE0, and r²SCAN more so, tend to spread a hole or an extra electron too widely, which makes such ions too stable. An anion counts only if it holds its electron, in ωB97M-V and at its own structure, since the energy of one that doesn't depends on the basis.", "CCSD(T)": "On BHandHLYP's determinant of the same state, in x2c-QZVPPall with diffuse s to f functions (on H, x2c-TZVPPall with diffuse s and p). The empty orbitals are cut to the natural ones with fillings over about 10⁻⁴, and MP2 adds the rest. The valence is correlated, with the outer core of groups 1 to 12 and the filled d shell of groups 13 and 14. It isn't extrapolated to a complete basis.", "shared_terms": "Every method's value includes the same spin–orbit shift, from two-component X2C with Boettger's screening, in a split-valence basis, with 30% exact and 70% non-collinear Slater exchange, whose spin part is scaled where a transition metal's spin would otherwise change. In tests that scaling itself lowered a state by up to 0.14 eV (2% of an ionisation energy), and which states had it isn't recorded. The shift can also miss much of a degenerate level's lowering, which matters most in small radicals of heavy metals. Adiabatic values and thresholds are for 0 K, with the same unscaled zero-point energies. Vertical ones have none. An affinity is positive where the anion lies below the neutral.", "neutrals_whose_search_was_refined_in_PBE0-D3(BJ)_in_dft": ["IrF", "NH2"]}, "checks_against_measurements": ["On 24 measured vertical ionisation energies of transition metals' compounds (d⁰ and d¹⁰ halides and oxides, metallocenes and two carbonyls), ωB97M-V is off by a mean of 0.22 eV (2.3%), which passes the limit of 5% that was set beforehand, as do its trends. It had no case like this one, so this counts as unchecked.", "On 23 measured adiabatic ionisation energies of transition metals' compounds (small oxides, carbonyls, Cp compounds and three monofluorides), ωB97M-V is off by a mean of 0.22 eV (2.9%), which passes the limit of 5% that was set beforehand, as do its trends. It had no case like this one, so this counts as unchecked.", "On 36 measured adiabatic electron affinities of transition metals' compounds (mostly oxides and carbonyls, with only two halides), ωB97M-V is off by a mean of 0.20 eV (9.8%), which passes the limit of 12% that was set beforehand, as do its trends. It had no case like this one, so this counts as unchecked.", "On 14 measured vertical detachment energies (two thirds of them of metal halides' closed-shell anions), ωB97M-V is off by a mean of 0.13 eV (2.7%), but that is too few to judge. It gave no value for 1 more. Its mean signed error is -2.0%, and its largest is 0.22 eV. Its differences between related molecules are 17% off, and 5 of the 5 that are clearly not zero have the right sign. The other methods' mean errors are PBE0-D3(BJ) 11.1% on 14, r²SCAN-D4 15.0% on 14, B2GP-PLYP-D3(BJ) 5.4% on 14, CCSD(T) 1.2% on 14.", "On 16 measured thresholds of dissociative ionisation (of halomethanes, three hydrides and three carbonyls), ωB97M-V is off by a mean of 0.25 eV (2.1%), which passes the limit of 3% that was set beforehand, as do its trends. It had no case like this one, so this counts as unchecked.", "Vertical affinities and the other thresholds have no check of their own."], "check_of_the_search": "120 of these molecules, of up to 25 atoms, were drawn at random and calculated again from other starts, with twice the search. Of 63 main-group ones, 59 kept their ionisation energies and adiabatic affinity within 0.05 eV (about 0.5% of an ionisation energy), and in 1 a value changed by over 0.2 eV or only one search found the ion. Of 57 with a transition metal, 54 kept their ionisation energies and adiabatic affinity within 0.05 eV (about 0.5% of an ionisation energy), and in none a value changed by over 0.2 eV or only one search found the ion.", "check_in_a_second_code": "Psi4 1.11 repeated ωB97M-V's single points for 56 small molecules drawn at random, from its own first guess and with no search for the electronic state. Of 99 adiabatic ionisation energies and affinities, 88 agree within 0.02 eV (about 0.2% of an ionisation energy, or 1% of an affinity), and 9 differ by over 0.1 eV. In 8 of those Psi4's total energies are the higher, as they would be if it stopped in a higher state. The median difference is 0.3 meV. ", "doubts": ["Some of these results are doubtful; see the notes after them."], "ionisation": {"vertical_ionisation_energy": {"eV": {"ωB97M-V": 9.05, "PBE0-D3(BJ)": 9.0, "r²SCAN-D4": 9.07, "B2GP-PLYP-D3(BJ)": 9.35, "CCSD(T)": 9.15}, "agreement": "They agree on its sign, and span 0.35 eV (4% of ωB97M-V's).", "of_which_eV": {"spin–orbit": 0.05}}, "adiabatic_ionisation_energy": {"eV": {"ωB97M-V": 9.04, "PBE0-D3(BJ)": 8.98, "r²SCAN-D4": 9.06, "B2GP-PLYP-D3(BJ)": 9.3, "CCSD(T)": 9.15}, "agreement": "They agree on its sign, and span 0.32 eV (4% of ωB97M-V's).", "of_which_eV": {"zero-point": 0.02, "spin–orbit": 0.07}}, "the_ion's_relaxation_from_the_neutral's_structure_in_ωB97M-V_eV": -0.05, "the_orbital_that_is_emptied_in_ωB97M-V": {"percent_on": {"Ir 6s": 48, "Ir 5d": 44, "N 2p": 4}, "rms_radius_Å": 1.4, "without_that_electron_it_is_a": "triplet"}}, "attachment": {"vertical_electron_affinity": {"eV": {"ωB97M-V": 1.48, "PBE0-D3(BJ)": 1.51, "r²SCAN-D4": 1.41, "B2GP-PLYP-D3(BJ)": 1.59, "CCSD(T)": 1.59}, "agreement": "They agree on its sign, and span 0.18 eV (12% of ωB97M-V's).", "of_which_eV": {"spin–orbit": -0.16}}, "adiabatic_electron_affinity": {"eV": {"ωB97M-V": 1.9, "PBE0-D3(BJ)": 1.83, "r²SCAN-D4": 1.76, "B2GP-PLYP-D3(BJ)": 1.93, "CCSD(T)": 1.92}, "agreement": "They agree on its sign, and span 0.17 eV (9% of ωB97M-V's).", "of_which_eV": {"zero-point": 0.05, "spin–orbit": -0.18}}, "anion's_vertical_detachment_energy": {"eV": {"ωB97M-V": 2.18, "PBE0-D3(BJ)": 2.16, "r²SCAN-D4": 2.09, "B2GP-PLYP-D3(BJ)": 2.28, "CCSD(T)": 2.31}, "agreement": "They agree on its sign, and span 0.22 eV (10% of ωB97M-V's).", "of_which_eV": {"spin–orbit": -0.16}}, "the_ion's_relaxation_from_the_neutral's_structure_in_ωB97M-V_eV": -0.4, "the_extra_electron's_orbital_in_the_relaxed_anion_in_ωB97M-V": {"percent_on": {"Ir 5d": 96}, "rms_radius_Å": 1.1, "without_that_electron_it_is_a": "quartet"}}, "breaking": {"a_threshold_is": "The least energy that an electron has to bring, for two parts at rest in their lowest forms. An ion can appear later than that, since no barrier or rate of breaking is calculated, and attachment happens only at the molecule's resonances, which aren't calculated either. A negative threshold means that the step gives out energy. To break a bond into neutrals or an ion pair, an electron usually has to excite the molecule first, which can take several eV more than the energy given. Only the breaks that are listed were calculated, and another, such as one within a ligand or the loss of H2 or HX, may need less.", "breaks": [{"parts": [{"species": "Ir(NH2)", "name": "amidoiridium", "spins": {"Ir(NH2)": "triplet", "Ir(NH2)⁺": "quartet", "Ir(NH2)⁻": "doublet"}, "in_ωB97M-V_eV": {"adiabatic ionisation energy": 8.05, "adiabatic electron affinity": 0.89}}, {"species": "F", "name": "fluorine atom", "spins": {"F": "doublet", "F⁺": "triplet", "F⁻": "singlet"}, "in_ωB97M-V_eV": {"adiabatic ionisation energy": 17.43, "adiabatic electron affinity": 3.34}}], "thresholds": [{"bond dissociation energy at 0 K": "IrF(NH2) → Ir(NH2) + F", "eV": {"ωB97M-V": 4.68, "PBE0-D3(BJ)": 4.64, "r²SCAN-D4": 4.92, "B2GP-PLYP-D3(BJ)": 4.62, "CCSD(T)": 4.75}, "agreement": "They agree on its sign, and span 0.30 eV (6% of ωB97M-V's).", "of_which_eV": {"zero-point": -0.09, "spin–orbit": 0.0}}, {"dissociative ionisation": "e⁻ + IrF(NH2) → Ir(NH2)⁺ + F + 2 e⁻", "eV": {"ωB97M-V": 12.73, "PBE0-D3(BJ)": 12.61, "r²SCAN-D4": 12.98, "B2GP-PLYP-D3(BJ)": 12.7, "CCSD(T)": 12.89}, "agreement": "They agree on its sign, and span 0.37 eV (3% of ωB97M-V's).", "of_which_eV": {"zero-point": -0.07, "spin–orbit": 0.04}, "dissociation_energy_of_IrF(NH2)⁺_into_these_in_ωB97M-V_eV": 3.69}, {"dissociative ionisation": "e⁻ + IrF(NH2) → Ir(NH2) + F⁺ + 2 e⁻", "eV": {"ωB97M-V": 22.11, "PBE0-D3(BJ)": 22.07, "r²SCAN-D4": 22.44, "B2GP-PLYP-D3(BJ)": 21.99, "CCSD(T)": 22.08}, "agreement": "They agree on its sign, and span 0.45 eV (2% of ωB97M-V's).", "of_which_eV": {"zero-point": -0.09, "spin–orbit": 0.01}, "dissociation_energy_of_IrF(NH2)⁺_into_these_in_ωB97M-V_eV": 13.07}, {"dissociative attachment": "e⁻ + IrF(NH2) → Ir(NH2)⁻ + F", "eV": {"ωB97M-V": 3.8, "PBE0-D3(BJ)": 3.72, "r²SCAN-D4": 3.96, "B2GP-PLYP-D3(BJ)": 3.71, "CCSD(T)": 3.65}, "agreement": "They agree on its sign, and span 0.31 eV (8% of ωB97M-V's).", "of_which_eV": {"zero-point": -0.09, "spin–orbit": 0.02}, "dissociation_energy_of_IrF(NH2)⁻_into_these_in_ωB97M-V_eV": 5.7}, {"dissociative attachment": "e⁻ + IrF(NH2) → Ir(NH2) + F⁻", "eV": {"ωB97M-V": 1.35, "PBE0-D3(BJ)": 1.42, "r²SCAN-D4": 1.63, "B2GP-PLYP-D3(BJ)": 1.27, "CCSD(T)": 1.41}, "agreement": "They agree on its sign, and span 0.36 eV (27% of ωB97M-V's).", "of_which_eV": {"zero-point": -0.09, "spin–orbit": 0.01}, "dissociation_energy_of_IrF(NH2)⁻_into_these_in_ωB97M-V_eV": 3.25}, {"ion pair": "e⁻ + IrF(NH2) → Ir(NH2)⁺ + F⁻ + e⁻", "eV": {"ωB97M-V": 9.39, "PBE0-D3(BJ)": 9.39, "r²SCAN-D4": 9.69, "B2GP-PLYP-D3(BJ)": 9.35, "CCSD(T)": 9.54}, "agreement": "They agree on its sign, and span 0.34 eV (4% of ωB97M-V's).", "of_which_eV": {"zero-point": -0.07, "spin–orbit": 0.04}}]}, {"parts": [{"species": "IrF", "name": "iridium monofluoride", "spins": {"IrF": "triplet", "IrF⁺": "quartet", "IrF⁻": "quartet"}, "in_ωB97M-V_eV": {"adiabatic ionisation energy": 9.34, "adiabatic electron affinity": 1.61}}, {"species": "NH2", "name": "amino radical", "spins": {"NH2": "doublet", "NH2⁺": "triplet", "NH2⁻": "singlet"}, "in_ωB97M-V_eV": {"adiabatic ionisation energy": 11.11, "adiabatic electron affinity": 0.67}}], "thresholds": [{"bond dissociation energy at 0 K": "IrF(NH2) → IrF + NH2", "eV": {"ωB97M-V": 3.62, "PBE0-D3(BJ)": 3.73, "r²SCAN-D4": 3.8, "B2GP-PLYP-D3(BJ)": 3.73, "CCSD(T)": 3.84}, "agreement": "They agree on its sign, and span 0.22 eV (6% of ωB97M-V's).", "of_which_eV": {"zero-point": -0.18, "spin–orbit": -0.32}}, {"dissociative ionisation": "e⁻ + IrF(NH2) → IrF⁺ + NH2 + 2 e⁻", "eV": {"ωB97M-V": 12.96, "PBE0-D3(BJ)": 13.07, "r²SCAN-D4": 13.29, "B2GP-PLYP-D3(BJ)": 13.16, "CCSD(T)": 13.21}, "agreement": "They agree on its sign, and span 0.33 eV (3% of ωB97M-V's).", "of_which_eV": {"zero-point": -0.18, "spin–orbit": -0.2}, "dissociation_energy_of_IrF(NH2)⁺_into_these_in_ωB97M-V_eV": 3.92}, {"dissociative ionisation": "e⁻ + IrF(NH2) → IrF + NH2⁺ + 2 e⁻", "eV": {"ωB97M-V": 14.73, "PBE0-D3(BJ)": 14.83, "r²SCAN-D4": 14.88, "B2GP-PLYP-D3(BJ)": 14.81, "CCSD(T)": 14.96}, "agreement": "They agree on its sign, and span 0.23 eV (2% of ωB97M-V's).", "of_which_eV": {"zero-point": -0.24, "spin–orbit": -0.32}, "dissociation_energy_of_IrF(NH2)⁺_into_these_in_ωB97M-V_eV": 5.69}, {"dissociative attachment": "e⁻ + IrF(NH2) → IrF⁻ + NH2", "eV": {"ωB97M-V": 2.01, "PBE0-D3(BJ)": 2.0, "r²SCAN-D4": 2.02, "B2GP-PLYP-D3(BJ)": 1.98, "CCSD(T)": 1.93}, "agreement": "They agree on its sign, and span 0.09 eV (4% of ωB97M-V's).", "of_which_eV": {"zero-point": -0.19, "spin–orbit": 0.08}, "dissociation_energy_of_IrF(NH2)⁻_into_these_in_ωB97M-V_eV": 3.91}, {"dissociative attachment": "e⁻ + IrF(NH2) → IrF + NH2⁻", "eV": {"ωB97M-V": 2.95, "PBE0-D3(BJ)": 3.19, "r²SCAN-D4": 3.27, "B2GP-PLYP-D3(BJ)": 3.09, "CCSD(T)": 3.11}, "agreement": "They agree on its sign, and span 0.32 eV (11% of ωB97M-V's).", "of_which_eV": {"zero-point": -0.19, "spin–orbit": -0.32}, "dissociation_energy_of_IrF(NH2)⁻_into_these_in_ωB97M-V_eV": 4.85}, {"ion pair": "e⁻ + IrF(NH2) → IrF⁺ + NH2⁻ + e⁻", "eV": {"ωB97M-V": 12.29, "PBE0-D3(BJ)": 12.53, "r²SCAN-D4": 12.76, "B2GP-PLYP-D3(BJ)": 12.52, "CCSD(T)": 12.49}, "agreement": "They agree on its sign, and span 0.47 eV (4% of ωB97M-V's).", "of_which_eV": {"zero-point": -0.19, "spin–orbit": -0.2}}]}], "notes": ["In ωB97M-V the lowest dissociative ionisation here is e⁻ + IrF(NH2) → Ir(NH2)⁺ + F + 2 e⁻, at 12.73 eV. It's the lowest in the other methods too.", "In ωB97M-V the lowest dissociative attachment here is e⁻ + IrF(NH2) → Ir(NH2) + F⁻, at 1.35 eV. It's the lowest in the other methods too."]}, "structures": [{"species": "IrF(NH2)", "spin": "doublet", "⟨S²⟩_in_ωB97M-V": 0.81, "spins_relaxed": ["doublet", "quartet"], "electronic_energies_of_other_low_spins_over_this_one_eV": {"quartet": {"ωB97M-V": 0.1, "PBE0-D3(BJ)": 0.12, "r²SCAN-D4": 0.15, "B2GP-PLYP-D3(BJ)": 0.14}}, "starts_relaxed": {"by the learned potential": 50, "by DFT": 10}, "in_ωB97X-D3(BJ)": {"parts": [{"part": "Ir", "count": 1, "Hirshfeld_charge_e": 0.16, "Hirshfeld_spin": 0.93}, {"part": "F", "count": 1, "distances_Å": {"Ir–F": 1.847}, "Hirshfeld_charge_e": -0.22, "Hirshfeld_spin": 0.09}, {"part": "NH2", "count": 1, "distances_Å": {"Ir–N": 1.828}, "Hirshfeld_charge_e": 0.07, "Hirshfeld_spin": -0.02}], "angles_degrees": {"F–Ir–N": [155]}, "zero_point_energy_eV": 0.742, "harmonic_wavenumbers_cm⁻¹": "123 221 653 686 777 812 1571 3527 3608", "atoms_Å": "Ir 0.000 0.000 0.000; F 1.623 -0.846 -0.252; N -1.411 0.600 0.995; H -2.186 0.011 1.279; H -1.390 1.459 1.535"}}, {"species": "IrF(NH2)⁺", "spin": "triplet", "⟨S²⟩_in_ωB97M-V": 2.04, "spins_relaxed": ["singlet", "triplet", "quintet"], "electronic_energies_of_other_low_spins_over_this_one_eV": {"singlet": {"ωB97M-V": 0.24, "PBE0-D3(BJ)": 0.25, "r²SCAN-D4": 0.21, "B2GP-PLYP-D3(BJ)": -0.01, "note": "This is a mixture of spins (⟨S²⟩ is 0.92 in ωB97M-V), so the pure singlet's gap may differ much. It's probably about twice as large."}, "quintet": {"ωB97M-V": 0.53, "PBE0-D3(BJ)": 0.42, "r²SCAN-D4": 0.4, "B2GP-PLYP-D3(BJ)": 0.34}}, "starts_relaxed": {"by the learned potential": 64, "by DFT": 18}, "in_ωB97X-D3(BJ)": {"parts": [{"part": "Ir", "count": 1, "Hirshfeld_charge_e": 0.79, "Hirshfeld_spin": 1.87}, {"part": "F", "count": 1, "distances_Å": {"Ir–F": 1.805}, "Hirshfeld_charge_e": -0.1, "Hirshfeld_spin": 0.2}, {"part": "NH2", "count": 1, "distances_Å": {"Ir–N": 1.817}, "Hirshfeld_charge_e": 0.31, "Hirshfeld_spin": -0.07}], "angles_degrees": {"F–Ir–N": [150]}, "zero_point_energy_eV": 0.761, "harmonic_wavenumbers_cm⁻¹": "119 381 735 779 784 920 1592 3438 3528", "atoms_Å": "Ir 0.000 0.000 0.000; F 1.605 -0.795 -0.223; N -1.324 0.601 1.090; H -2.044 -0.008 1.488; H -1.285 1.499 1.579"}}, {"species": "IrF(NH2)⁻", "spin": "triplet", "⟨S²⟩_in_ωB97M-V": 2.01, "spins_relaxed": ["singlet", "triplet"], "electronic_energies_of_other_low_spins_over_this_one_eV": {"singlet": {"ωB97M-V": 0.21, "PBE0-D3(BJ)": 0.16, "r²SCAN-D4": 0.18, "B2GP-PLYP-D3(BJ)": 0.19, "note": "This is a mixture of spins (⟨S²⟩ is 0.71 in ωB97M-V), so the pure singlet's gap may differ much."}}, "starts_relaxed": {"by the learned potential": 44, "by DFT": 12}, "in_ωB97X-D3(BJ)": {"parts": [{"part": "Ir", "count": 1, "Hirshfeld_charge_e": -0.3, "Hirshfeld_spin": 1.73}, {"part": "F", "count": 1, "distances_Å": {"Ir–F": 1.956}, "Hirshfeld_charge_e": -0.39, "Hirshfeld_spin": 0.11}, {"part": "NH2", "count": 1, "distances_Å": {"Ir–N": 1.954}, "Hirshfeld_charge_e": -0.31, "Hirshfeld_spin": 0.16}], "angles_degrees": {"F–Ir–N": [175]}, "zero_point_energy_eV": 0.692, "harmonic_wavenumbers_cm⁻¹": "131 153 422 503 612 703 1542 3505 3586", "atoms_Å": "Ir 0.000 0.000 0.000; F -0.578 -1.390 1.249; N 0.450 1.471 -1.205; H 1.299 1.985 -0.994; H 0.441 1.262 -2.197"}}], "notes_on_the_results": {"doubts": ["The spin–orbit shift, which is only rough for a transition metal's ions, is 0.32 eV for e⁻ + IrF(NH2) → IrF + NH2⁺ + 2 e⁻ (and over 0.3 eV for 2 more thresholds).", "The quartet of IrF(NH2) lies too close to its doublet to be sure of its spin.", "In the reference determinant of B2GP-PLYP-D3(BJ), IrF(NH2) is a mixture of spins (⟨S²⟩ is 1.01, against 0.75 for a pure doublet), which makes B2GP-PLYP-D3(BJ) less sure.", "In the reference determinant of B2GP-PLYP-D3(BJ), IrF(NH2)⁺ is a mixture of spins (⟨S²⟩ is 2.36, against 2.00 for a pure triplet), which makes B2GP-PLYP-D3(BJ) less sure.", "In the reference determinant of B2GP-PLYP-D3(BJ), Ir(NH2)⁻ is a mixture of spins (⟨S²⟩ is 1.00, against 0.75 for a pure doublet), which makes B2GP-PLYP-D3(BJ) less sure.", "In the reference determinant of CCSD(T), IrF(NH2)⁺ at the neutral's structure is a mixture of spins (⟨S²⟩ is 2.23, against 2.00 for a pure triplet), which makes CCSD(T) and B2GP-PLYP-D3(BJ) less sure.", "In ωB97M-V, IrF(NH2)⁻ at the neutral's structure is a mixture of spins (⟨S²⟩ is 0.36, against 0.00 for a pure singlet), and no energy is corrected for that."]}, "run_times": ["search over shapes, conformers and spins, with the learned potential OrbMol-v2, 2 runs (4 to 5 atoms): 20 s each on 4 vCPUs (AMD EPYC).", "ωB97X-D3(BJ) relaxations of a neutral species, with its vibrations, and its single points in four functionals and with spin–orbit coupling, and its ions at that structure, its Hartree–Fock orbitals and its dipole in small fields, in PySCF, 5 runs (1 to 5 atoms): 14 to 1,049 s each on 4 vCPUs (AMD EPYC).", "CCSD(T) in a quadruple-zeta basis, in PySCF, 12 runs (2 to 5 atoms): 141 to 685 s each on 8 vCPUs (AMD EPYC, Intel Xeon).", "search over the ions' shapes, conformers and spins, with the learned potential OrbMol-v2, 3 runs (3 to 5 atoms): 15 to 50 s each on 4 vCPUs (AMD EPYC).", "ωB97X-D3(BJ) relaxations of a cation, with its vibrations, and its single points in four functionals and with spin–orbit coupling, in PySCF, 5 runs (1 to 5 atoms): 10 to 773 s each on 4 vCPUs (AMD EPYC).", "ωB97X-D3(BJ) relaxations of an anion, with its vibrations, and its single points in four functionals and with spin–orbit coupling, in PySCF, 5 runs (1 to 5 atoms): 13 to 935 s each on 4 vCPUs (AMD EPYC).", "CCSD(T) in a quadruple-zeta basis, in PySCF, 6 runs (1 to 3 atoms): 7 to 10 s each on 4 vCPUs (AMD EPYC).", "a repeat of two charges' ωB97M-V single points, for the orbital between them, in PySCF (5 atoms): 84 s on 4 vCPUs (Intel Xeon)."]}